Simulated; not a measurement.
{"material": "Al₀.₅Ga₀.₅N/Al₀.₆₈₇₅Ga₀.₃₁₂₅N on GaN(0001)", "family": "junctions of wurtzite nitrides and oxides", "design": {"substrate": "GaN", "face": "0001", "first": "Al0.5Ga0.5N", "second": "Al0.6875Ga0.3125N"}, "junction": "Al₀.₅Ga₀.₅N/Al₀.₆₈₇₅Ga₀.₃₁₂₅N on GaN(0001)", "substrate": "GaN", "face": "0001", "method": "VASP. Each layer is strained to the substrate's lattice and relaxed in r²SCAN+rVV10. Its band edges are HSE06's, plus the shift that spin–orbit coupling gives the valence edge in r²SCAN. A superlattice of the two, relaxed in r²SCAN, lines them up. An alloy's conduction edge is the centre of its lowest unfolded valley.", "check_against_measurements": {"summary": "Against ten measured wurtzite junctions, all with GaN or ZnO as one side, changes in the barrier for holes were worse than predicting none. That comes from ScAlN on GaN, which missed a second-hand value (Jin et al., 2020, as quoted by Lonergan et al., 2026) by 0.79 eV. Our DFT code gives the same barrier within 0.01, and the cause is unchecked. Scandium was left out of these rules after that was seen. The other nine missed by 0.07 on average, where their measured barriers average only 0.11 and none is over 0.25, so they miss the bar too. Of four barriers for electrons, two came out at about half the measured value, and one at over twice it. Larger barriers are unchecked, and the gaps weren't scored.", "properties": {"barrier for electrons": {"bar": "missed, with only four measured junctions against the six needed, which were 0.18 eV off on barriers that average 0.33", "least_change_taken_as_resolved": "0.35 eV"}, "barrier for holes": {"bar": "missed, with an error in a change of 0.25 eV, or 0.09 without one junction with scandium, where predicting no change has 0.17 and the bar is half of that", "least_change_taken_as_resolved": "0.35 eV"}}, "failed": {"barrier for holes, counting one junction with scandium, which was then left out of the family": "an error in a change of 0.25 eV, against a bar of 0.09 and 0.17 for predicting no change"}}, "limits": "The atoms are at rest and the interfaces abrupt. Each layer is taken as coherent and uniform, whether or not it could be grown so. This method's gaps are mostly too small, by up to about 0.3 eV in cubic III–V compounds, 0.5 in cubic II–VI ones and 0.9 in ZnO, so it can close a narrow gap that is really open. On this polar face the layers' polarisation gives them fields. The barriers are the steps at the interfaces, without those. An alloy's small cell can split its top valence bands without any strain, which lifts its valence edge. The small cell also mixes the valleys, so the conduction edge can lie 0.3 eV above the cell's lowest level, and is then uncertain by about 0.1. The line-up is the mean over two cuts of the alloy's cell, of which the first is shown.", "definition": "A barrier is the step in energy that a carrier meets in passing from the first layer into the second, as the mean of the superlattice's two interfaces. For electrons it is the second layer's conduction edge less the first's, and for holes the first layer's valence edge less the second's.", "barriers_eV": {"HSE06": {"electrons": 0.252, "holes": 0.076}, "HSE06 with spin–orbit coupling": {"electrons": 0.252, "holes": 0.074}}, "alignment_as_calculated": "of type I, with both carriers in the first layer, though its smaller barrier is near enough to zero for the method's error to change the type", "fields_along_0001_in_the_superlattices_layers_MV_per_cm": [-1.6, 0.7], "first_layer": {"material": "Al0.5Ga0.5N", "cell": "one special quasirandom structure of 32 atoms", "unstrained_a_by_Vegards_law_A": 3.142, "mean_strain_in_plane_percent": 1.27, "strain_along_growth_axis_percent": -0.5, "mean_tensile_stress_in_plane_GPa": 6.0, "mean_bond_lengths_A": {"Al–N": 1.906, "Ga–N": 1.957}, "band_gap_eV": {"HSE06": 4.12, "HSE06 with spin–orbit coupling": 4.121}, "HSE06_valleys_above_conduction_edge_eV": {"Γ": [0.0], "U": [1.61, 1.62, 1.62], "K": [2.23], "M": [2.25, 2.27, 2.3]}, "r2SCAN_splitting_of_top_two_valence_bands_by_strain_and_the_cells_low_symmetry_eV": 0.084, "structure_before_relaxing": {"cell_A": [[6.364, 0.0, 0.0], [-3.182, 5.511, 0.0], [0.0, 0.0, 10.075]], "symbols": ["Al", "N", "Al", "N", "Ga", "N", "Ga", "N", "Al", "N", "Al", "N", "Ga", "N", "Ga", "N", "Al", "N", "Ga", "N", "Al", "N", "Ga", "N", "Ga", "N", "Al", "N", "Ga", "N", "Al", "N"], "positions_A": [[0.0, 1.837, 1.259], [0.0, 1.837, 3.149], [1.591, 0.919, 3.778], [1.591, 0.919, 0.63], [0.0, 1.837, 6.297], [0.0, 1.837, 8.186], [1.591, 0.919, 8.816], [1.591, 0.919, 5.667], [-1.591, 4.593, 1.259], [-1.591, 4.593, 3.149], [0.0, 3.674, 3.778], [0.0, 3.674, 0.63], [-1.591, 4.593, 6.297], [-1.591, 4.593, 8.186], [0.0, 3.674, 8.816], [0.0, 3.674, 5.667], [3.182, 1.837, 1.259], [3.182, 1.837, 3.149], [4.773, 0.919, 3.778], [4.773, 0.919, 0.63], [3.182, 1.837, 6.297], [3.182, 1.837, 8.186], [4.773, 0.919, 8.816], [4.773, 0.919, 5.667], [1.591, 4.593, 1.259], [1.591, 4.593, 3.149], [3.182, 3.674, 3.778], [3.182, 3.674, 0.63], [1.591, 4.593, 6.297], [1.591, 4.593, 8.186], [3.182, 3.674, 8.816], [3.182, 3.674, 5.667]]}, "structure_after_relaxing": {"cell_A": [[6.364, 0.0, 0.0], [-3.182, 5.511, 0.0], [0.0, 0.0, 10.101]], "symbols": ["Al", "N", "Al", "N", "Ga", "N", "Ga", "N", "Al", "N", "Al", "N", "Ga", "N", "Ga", "N", "Al", "N", "Ga", "N", "Al", "N", "Ga", "N", "Ga", "N", "Al", "N", "Ga", "N", "Al", "N"], "positions_A": [[0.003, 1.836, 1.266], [0.034, 1.854, 3.161], [1.595, 0.919, 3.743], [1.593, 0.917, 0.713], [0.009, 1.838, 6.275], [0.005, 1.837, 8.224], [1.597, 0.92, 8.846], [1.63, 0.937, 5.647], [-1.597, 4.591, 1.264], [-1.597, 4.592, 3.171], [-0.006, 3.673, 3.743], [-0.037, 3.654, 0.701], [-1.593, 4.594, 6.276], [-1.627, 4.577, 8.237], [-0.005, 3.676, 8.846], [-0.002, 3.676, 5.636], [3.18, 1.844, 1.257], [3.146, 1.862, 3.148], [4.768, 0.926, 3.761], [4.771, 0.96, 0.695], [3.174, 1.842, 6.285], [3.175, 1.879, 8.19], [4.765, 0.925, 8.831], [4.736, 0.938, 5.715], [1.6, 4.587, 1.256], [1.596, 4.553, 3.208], [3.188, 3.669, 3.759], [3.223, 3.651, 0.635], [1.595, 4.584, 6.285], [1.625, 4.571, 8.251], [3.185, 3.668, 8.833], [3.185, 3.631, 5.653]]}}, "second_layer": {"material": "Al0.6875Ga0.3125N", "cell": "one special quasirandom structure of 32 atoms", "unstrained_a_by_Vegards_law_A": 3.127, "mean_strain_in_plane_percent": 1.76, "strain_along_growth_axis_percent": -0.78, "mean_tensile_stress_in_plane_GPa": 8.1, "mean_bond_lengths_A": {"Al–N": 1.91, "Ga–N": 1.959}, "band_gap_eV": {"HSE06": 4.448, "HSE06 with spin–orbit coupling": 4.447}, "HSE06_valleys_above_conduction_edge_eV": {"Γ": [0.0], "U": [1.41, 1.42, 1.42], "K": [1.91], "M": [2.0, 2.0, 2.01]}, "r2SCAN_splitting_of_top_two_valence_bands_by_strain_and_the_cells_low_symmetry_eV": 0.173, "structure_before_relaxing": {"cell_A": [[6.364, 0.0, 0.0], [-3.182, 5.511, 0.0], [0.0, 0.0, 9.967]], "symbols": ["Al", "N", "Al", "N", "Al", "N", "Ga", "N", "Al", "N", "Al", "N", "Al", "N", "Ga", "N", "Al", "N", "Ga", "N", "Al", "N", "Ga", "N", "Ga", "N", "Al", "N", "Al", "N", "Al", "N"], "positions_A": [[0.0, 1.837, 1.246], [0.0, 1.837, 3.115], [1.591, 0.919, 3.738], [1.591, 0.919, 0.623], [0.0, 1.837, 6.229], [0.0, 1.837, 8.098], [1.591, 0.919, 8.721], [1.591, 0.919, 5.607], [-1.591, 4.593, 1.246], [-1.591, 4.593, 3.115], [0.0, 3.674, 3.738], [0.0, 3.674, 0.623], [-1.591, 4.593, 6.229], [-1.591, 4.593, 8.098], [0.0, 3.674, 8.721], [0.0, 3.674, 5.607], [3.182, 1.837, 1.246], [3.182, 1.837, 3.115], [4.773, 0.919, 3.738], [4.773, 0.919, 0.623], [3.182, 1.837, 6.229], [3.182, 1.837, 8.098], [4.773, 0.919, 8.721], [4.773, 0.919, 5.607], [1.591, 4.593, 1.246], [1.591, 4.593, 3.115], [3.182, 3.674, 3.738], [3.182, 3.674, 0.623], [1.591, 4.593, 6.229], [1.591, 4.593, 8.098], [3.182, 3.674, 8.721], [3.182, 3.674, 5.607]]}, "structure_after_relaxing": {"cell_A": [[6.364, 0.0, 0.0], [-3.182, 5.511, 0.0], [0.0, 0.0, 9.993]], "symbols": ["Al", "N", "Al", "N", "Al", "N", "Ga", "N", "Al", "N", "Al", "N", "Al", "N", "Ga", "N", "Al", "N", "Ga", "N", "Al", "N", "Ga", "N", "Ga", "N", "Al", "N", "Al", "N", "Al", "N"], "positions_A": [[0.004, 1.838, 1.248], [0.035, 1.859, 3.147], [1.593, 0.918, 3.724], [1.591, 0.915, 0.702], [0.007, 1.839, 6.196], [0.006, 1.837, 8.085], [1.591, 0.915, 8.723], [1.594, 0.917, 5.628], [-1.595, 4.59, 1.248], [-1.594, 4.591, 3.158], [-0.006, 3.674, 3.734], [-0.038, 3.655, 0.682], [-1.594, 4.593, 6.197], [-1.627, 4.575, 8.096], [-0.005, 3.675, 8.713], [-0.002, 3.676, 5.637], [3.179, 1.844, 1.236], [3.146, 1.863, 3.136], [4.77, 0.925, 3.737], [4.774, 0.959, 0.686], [3.175, 1.842, 6.21], [3.176, 1.878, 8.107], [4.773, 0.921, 8.711], [4.77, 0.919, 5.693], [1.598, 4.586, 1.238], [1.593, 4.552, 3.193], [3.187, 3.672, 3.738], [3.223, 3.655, 0.626], [1.593, 4.585, 6.208], [1.626, 4.57, 8.112], [3.186, 3.674, 8.714], [3.184, 3.672, 5.634]]}}, "superlattice_before_relaxing": {"cell_A": [[6.364, 0.0, 0.0], [-3.182, 5.511, 0.0], [0.0, 0.0, 30.141]], "symbols": ["Al", "N", "Al", "N", "Ga", "N", "Ga", "N", "Al", "N", "Al", "N", "Ga", "N", "Ga", "N", "Al", "N", "Ga", "N", "Al", "N", "Ga", "N", "Ga", "N", "Al", "N", "Ga", "N", "Al", "N", "Al", "N", "Al", "N", "Al", "N", "Al", "N", "Al", "N", "Ga", "N", "Ga", "N", "Al", "N", "Al", "N", "Al", "N", "Al", "N", "Ga", "N", "Al", "N", "Al", "N", "Al", "N", "Ga", "N", "Al", "N", "Ga", "N", "Al", "N", "Ga", "N", "Ga", "N", "Al", "N", "Al", "N", "Al", "N", "Al", "N", "Al", "N", "Al", "N", "Al", "N", "Al", "N", "Ga", "N", "Ga", "N", "Al", "N"], "positions_A": [[0.003, 1.836, 1.266], [0.034, 1.854, 3.161], [1.595, 0.919, 3.743], [1.593, 0.917, 0.713], [0.009, 1.838, 6.275], [0.005, 1.837, 8.224], [1.597, 0.92, 8.846], [1.63, 0.937, 5.647], [-1.597, 4.591, 1.264], [-1.597, 4.592, 3.171], [-0.006, 3.673, 3.743], [-0.037, 3.654, 0.701], [-1.593, 4.594, 6.276], [-1.627, 4.577, 8.237], [-0.005, 3.676, 8.846], [-0.002, 3.676, 5.636], [3.18, 1.844, 1.257], [3.146, 1.862, 3.148], [4.768, 0.926, 3.761], [4.771, 0.96, 0.695], [3.174, 1.842, 6.285], [3.175, 1.879, 8.19], [4.765, 0.925, 8.831], [4.736, 0.938, 5.715], [1.6, 4.587, 1.256], [1.596, 4.553, 3.208], [3.188, 3.669, 3.759], [3.223, 3.651, 0.635], [1.595, 4.584, 6.285], [1.625, 4.571, 8.251], [3.185, 3.668, 8.833], [3.185, 3.631, 5.653], [0.003, 1.836, 11.366], [0.034, 1.854, 13.262], [1.595, 0.919, 13.844], [1.593, 0.917, 10.814], [-1.597, 4.591, 11.365], [-1.597, 4.592, 13.272], [-0.006, 3.673, 13.844], [-0.037, 3.654, 10.802], [3.18, 1.844, 11.358], [3.146, 1.862, 13.249], [4.768, 0.926, 13.862], [4.771, 0.96, 10.796], [1.6, 4.587, 11.357], [1.596, 4.553, 13.309], [3.188, 3.669, 13.86], [3.223, 3.651, 10.735], [0.004, 1.838, 16.4], [0.035, 1.859, 18.298], [1.593, 0.918, 18.875], [1.591, 0.915, 15.854], [0.007, 1.839, 21.347], [0.006, 1.837, 23.236], [1.591, 0.915, 23.874], [1.594, 0.917, 20.78], [-1.595, 4.59, 16.399], [-1.594, 4.591, 18.309], [-0.006, 3.674, 18.886], [-0.038, 3.655, 15.833], [-1.594, 4.593, 21.348], [-1.627, 4.575, 23.247], [-0.005, 3.675, 23.864], [-0.002, 3.676, 20.788], [3.179, 1.844, 16.388], [3.146, 1.863, 18.287], [4.77, 0.925, 18.888], [4.774, 0.959, 15.837], [3.175, 1.842, 21.362], [3.176, 1.878, 23.258], [4.773, 0.921, 23.862], [4.77, 0.919, 20.845], [1.598, 4.586, 16.389], [1.593, 4.552, 18.344], [3.187, 3.672, 18.889], [3.223, 3.655, 15.778], [1.593, 4.585, 21.359], [1.626, 4.57, 23.263], [3.186, 3.674, 23.865], [3.184, 3.672, 20.786], [0.004, 1.838, 26.393], [0.035, 1.859, 28.291], [1.593, 0.918, 28.868], [1.591, 0.915, 25.847], [-1.595, 4.59, 26.392], [-1.594, 4.591, 28.302], [-0.006, 3.674, 28.879], [-0.038, 3.655, 25.826], [3.179, 1.844, 26.381], [3.146, 1.863, 28.281], [4.77, 0.925, 28.881], [4.774, 0.959, 25.83], [1.598, 4.586, 26.382], [1.593, 4.552, 28.337], [3.187, 3.672, 28.882], [3.223, 3.655, 25.771]]}, "superlattice_after_relaxing": {"cell_A": [[6.364, 0.0, 0.0], [-3.182, 5.511, 0.0], [0.0, 0.0, 30.141]], "symbols": ["Al", "N", "Al", "N", "Ga", "N", "Ga", "N", "Al", "N", "Al", "N", "Ga", "N", "Ga", "N", "Al", "N", "Ga", "N", "Al", "N", "Ga", "N", "Ga", "N", "Al", "N", "Ga", "N", "Al", "N", "Al", "N", "Al", "N", "Al", "N", "Al", "N", "Al", "N", "Ga", "N", "Ga", "N", "Al", "N", "Al", "N", "Al", "N", "Al", "N", "Ga", "N", "Al", "N", "Al", "N", "Al", "N", "Ga", "N", "Al", "N", "Ga", "N", "Al", "N", "Ga", "N", "Ga", "N", "Al", "N", "Al", "N", "Al", "N", "Al", "N", "Al", "N", "Al", "N", "Al", "N", "Al", "N", "Ga", "N", "Ga", "N", "Al", "N"], "positions_A": [[0.011, 1.84, 1.251], [0.04, 1.858, 3.154], [1.596, 0.919, 3.743], [1.592, 0.916, 0.66], [0.009, 1.838, 6.278], [0.005, 1.838, 8.235], [1.599, 0.921, 8.855], [1.63, 0.937, 5.651], [-1.591, 4.595, 1.248], [-1.592, 4.595, 3.164], [-0.006, 3.674, 3.744], [-0.041, 3.652, 0.651], [-1.594, 4.594, 6.28], [-1.627, 4.576, 8.248], [-0.004, 3.676, 8.856], [-0.002, 3.676, 5.642], [3.172, 1.84, 1.248], [3.143, 1.86, 3.144], [4.769, 0.926, 3.749], [4.773, 0.961, 0.714], [3.176, 1.843, 6.284], [3.177, 1.88, 8.197], [4.765, 0.926, 8.843], [4.738, 0.939, 5.713], [1.592, 4.582, 1.249], [1.593, 4.551, 3.205], [3.189, 3.669, 3.749], [3.224, 3.652, 0.651], [1.596, 4.584, 6.288], [1.626, 4.572, 8.263], [3.186, 3.668, 8.845], [3.186, 3.632, 5.652], [0.005, 1.837, 11.383], [0.037, 1.856, 13.282], [1.591, 0.917, 13.871], [1.594, 0.917, 10.83], [-1.597, 4.592, 11.38], [-1.595, 4.594, 13.291], [-0.011, 3.671, 13.872], [-0.037, 3.655, 10.82], [3.178, 1.843, 11.379], [3.143, 1.861, 13.279], [4.772, 0.929, 13.885], [4.771, 0.961, 10.817], [1.598, 4.587, 11.379], [1.593, 4.552, 13.34], [3.191, 3.671, 13.882], [3.222, 3.65, 10.755], [0.01, 1.841, 16.374], [0.039, 1.86, 18.275], [1.591, 0.917, 18.865], [1.591, 0.916, 15.786], [0.006, 1.839, 21.343], [0.005, 1.837, 23.233], [1.592, 0.916, 23.875], [1.592, 0.917, 20.769], [-1.591, 4.594, 16.371], [-1.591, 4.593, 18.285], [-0.007, 3.673, 18.874], [-0.043, 3.652, 15.771], [-1.594, 4.592, 21.342], [-1.627, 4.575, 23.242], [-0.005, 3.675, 23.867], [-0.004, 3.675, 20.777], [3.171, 1.84, 16.375], [3.141, 1.86, 18.273], [4.771, 0.925, 18.869], [4.772, 0.961, 15.839], [3.175, 1.842, 21.352], [3.177, 1.878, 23.251], [4.772, 0.921, 23.866], [4.77, 0.919, 20.83], [1.588, 4.58, 16.371], [1.59, 4.549, 18.326], [3.187, 3.672, 18.871], [3.222, 3.652, 15.776], [1.593, 4.585, 21.35], [1.626, 4.57, 23.257], [3.186, 3.674, 23.863], [3.184, 3.672, 20.77], [0.005, 1.837, 26.401], [0.038, 1.858, 28.299], [1.592, 0.917, 28.886], [1.591, 0.916, 25.848], [-1.596, 4.592, 26.398], [-1.593, 4.594, 28.308], [-0.011, 3.671, 28.892], [-0.037, 3.655, 25.831], [3.178, 1.844, 26.39], [3.144, 1.861, 28.291], [4.772, 0.929, 28.899], [4.774, 0.959, 25.837], [1.598, 4.586, 26.397], [1.593, 4.552, 28.357], [3.192, 3.671, 28.897], [3.222, 3.655, 25.772]]}, "run_times": ["r²SCAN+rVV10 relaxation of a strained layer in VASP, 2 runs (32 atoms): 817 to 1,066 s each on 16 vCPUs (AMD EPYC, Intel Xeon).", "r²SCAN and HSE06 levels of a strained layer in VASP, 2 runs (32 atoms): 1,006 to 1,725 s each on 16 vCPUs (Intel Xeon).", "r²SCAN levels of a strained layer, without and with spin–orbit coupling, in VASP, 2 runs (32 atoms): 559 to 636 s each on 16 vCPUs (Intel Xeon).", "r²SCAN relaxation of the superlattice in VASP, 2 runs (96 atoms): 800 to 1,434 s each on 60 vCPUs (AMD EPYC, Intel Xeon)."]}